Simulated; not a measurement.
{"formula": "Mn2GeCl6", "space_group": "C2/m", "property": "band gap", "method": {"name": "HSE06, without phonons or spin–orbit coupling", "program": "dft"}, "notes": ["Whether the gap is direct is judged in the zone of the magnetic cell, which is twice as large as the crystal's primitive cell and folds its bands.", "Excitations within a partly filled d shell can absorb light far below this gap.", "The remaining notes are on the crystal's structure and ground state.", "r²SCAN+U+rVV10 can choose the wrong magnetic order, or give one to a crystal that really has none."], "structure": {"cell": {"a": 6.412, "b": 11.069, "c": 6.613, "beta": 111.8}, "sites": [["Mn", "4g", 0, 0.1665, 0], ["Ge", "2c", 0, 0, 0.5], ["Cl", "4i", 0.2373, 0, 0.2447], ["Cl", "8j", 0.2343, 0.1718, 0.7692]], "relaxed_in": "r²SCAN+U+rVV10 (U = 1.7 eV on Mn)", "starting_structure": "a calculated one from the Alexandria database"}, "values": {"band_gap_eV": 4.36, "gap_type": "indirect, but nearly direct", "least_direct_gap_eV": 4.37, "sizes_of_the_largest_moments_within_atomic_spheres_μB": {"Mn": 4.48}}, "ground_state": {"method": "r²SCAN+U+rVV10", "program": "dft", "energy_above_hull_meV_per_atom": 53, "band_gap_eV": 3.69, "magnetic_order": "antiferromagnetic"}, "notes_on_the_results": {"notes": ["The remaining notes are on the crystal's structure and ground state.", "The crystal's relaxation began in space group C2/c with 18 atoms in the primitive cell, and ended within 0.03 Å of the higher symmetry of space group C2/m."], "on_the_method": {"known_error": "We have no test on such salts of divalent manganese, and in our tests on ten ionic halides without moments, to which it gave 4 to 6 eV, HSE06 was 1.1 to 2.6 eV narrower than the measured band gap."}}, "run_times": {"this_property": ["HSE06 single point with band energies (18 atoms, 12 k-points, bands at 8 k-points, spin-polarised): 28 s on 16 vCPUs (AMD EPYC)."]}}